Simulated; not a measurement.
{"formula": "C13H17NO4", "space_group": "P-1", "property": "band gap", "method": {"name": "HSE06, without phonons or spin–orbit coupling, but for the values that name the coupling", "program": "dft", "known_error": "In our tests on crystals of molecules or rare-gas atoms, HSE06's gap was 2 to 4.6 eV narrower than our G₀W₀'s and 3.8 narrower than one measured band gap, though 0.3 above one edge of absorption."}, "notes": ["Coordinates of k are in the reciprocal axes of the conventional cell."], "values": {"band_gap_eV": 5.33, "gap_type": "indirect", "valence_top_at": "Γ", "conduction_bottom_at": "zone-boundary point k = (0.5, −0.5, 0)", "least_direct_gap_eV": 5.4, "least_direct_gap_at": "zone-boundary point k = (0.5, −0.5, 0)", "band_gap_with_spin_orbit_eV": 5.33}, "structure": {"cell": {"a": 7.91, "b": 8.182, "c": 9.873, "alpha": 103.99, "beta": 96.71, "gamma": 96.07}, "sites": [["C", "2i", 0.0086, 0.0609, 0.2938], ["C", "2i", 0.0482, 0.7329, 0.4876], ["C", "2i", 0.0946, 0.8108, 0.6315], ["C", "2i", 0.1454, 0.6177, 0.4169], ["C", "2i", 0.1562, 0.1409, 0.2315], ["C", "2i", 0.1966, 0.3229, 0.0751], ["C", "2i", 0.2199, 0.4776, 0.9048], ["C", "2i", 0.2389, 0.7687, 0.7038], ["C", "2i", 0.2637, 0.0023, 0.1754], ["C", "2i", 0.2888, 0.5764, 0.4903], ["C", "2i", 0.335, 0.6511, 0.634], ["C", "2i", 0.4134, 0.1686, 0.6302], ["C", "2i", 0.4706, 0.8348, 0.2387], ["H", "2i", 0.0236, 0.8398, 0.9401], ["H", "2i", 0.0665, -0.0054, 0.3672], ["H", "2i", 0.0648, 0.236, 0.5691], ["H", "2i", 0.0742, 0.0352, 0.7916], ["H", "2i", 0.1101, 0.5595, 0.3047], ["H", "2i", 0.1575, 0.4667, 0.7984], ["H", "2i", 0.2382, 0.2389, 0.3153], ["H", "2i", 0.2161, 0.6045, 0.9709], ["H", "2i", 0.2777, 0.829, 0.8154], ["H", "2i", 0.353, 0.4545, 0.9045], ["H", "2i", 0.3656, 0.4882, 0.4343], ["H", "2i", 0.318, 0.055, 0.5942], ["H", "2i", 0.3481, 0.2811, 0.653], ["H", "2i", 0.3801, 0.7179, 0.1981], ["H", "2i", 0.4466, 0.621, 0.6931], ["H", "2i", 0.4592, 0.1442, 0.846], ["H", "2i", 0.4875, 0.1771, 0.5453], ["O", "2i", 0.1217, 0.3517, 0.9548], ["O", "2i", 0.2464, 0.9218, 0.0525], ["O", "2i", 0.3409, 0.3875, 0.1343], ["O", "2i", 0.3721, 0.9758, 0.2776], ["N", "2i", 0.09, 0.2152, 0.1219]], "relaxed_in": "r²SCAN+rVV10", "starting_structure": "a measured one from the Crystallography Open Database"}, "ground_state": {"method": "r²SCAN+rVV10", "program": "dft", "energy_above_hull_meV_per_atom": 157, "band_gap_eV": 4.51, "magnetic_order": "none"}, "notes_on_the_results": {"notes": ["Spin–orbit coupling doesn't change the gap in r²SCAN on this structure, and so is taken not to change HSE06's.", "The remaining notes are on the crystal's structure and ground state.", "Its volume ends 8% smaller and its cell's b ends 7% shorter than in the measured structure from which it began. The calculation leaves out thermal and zero-point expansion."]}, "run_times": {"this_property": ["HSE06 single point with band energies (70 atoms, 12 k-points, bands at 6 k-points): 36 s on 32 vCPUs (Intel Xeon).", "r²SCAN single point, 2 runs (70 atoms): 9 s (18 k-points) and 18 s (75 k-points) on 16 vCPUs (AMD EPYC).", "r²SCAN single point with band energies, 2 runs (70 atoms, 18 k-points): 13 s (bands at 22 k-points) and 26 s (bands at 79 k-points) on 16 vCPUs (Intel Xeon).", "r²SCAN+SOC single point with band energies (70 atoms, 18 k-points, with a search for the band edges over many further k-points): 27 s on 16 vCPUs (Intel Xeon).", "Together these used 44 vCPU-minutes.", "Of these, the runs added for a study of the band edges with spin–orbit coupling (methods run: r²SCAN, r²SCAN+SOC) used 25 vCPU-minutes.", "A calculation may also rest on runs that weren't added for it."]}}